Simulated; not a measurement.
{"formula": "AuAlTe2", "space_group": "Ibam", "property": "point defect", "of": {"defect": "interstitial H"}, "method": {"name": "HSE06 supercell at one k-point, with the atoms held where r²SCAN+rVV10 left them after a search in PBEsol, and corrected for its size", "program": "VASP 6.6.1, with our DFT code for the band gap and the permittivities, and pydefect 0.10.1 for the correction", "known_error": "Hydrogen's levels were 0.09 eV from measured ones on average in eight semiconductors."}, "notes": ["Charges from +1 to −1 were calculated, in a supercell of 48 atoms whose images lie 11.9 Å apart. There, at one mean-value k-point, away from Γ, VASP relaxed eleven defect structures with PBEsol, and then, with r²SCAN+rVV10, the best at each charge that the defect held. A relaxation stops, often at its first step in the second functional, once it is predicted to gain under 4 meV more in the first or 8 meV in the second, and that gain is counted. One that runs out of steps may have up to 50 meV left. The size correction (after Kumagai and Oba) uses a static permittivity of 7.5 to 11.1 by axis.", "Only its likeliest places were calculated, so a lower one may have been missed. Only the nearest neighbours are listed, so longer bonds may be left out.", "The remaining notes are on the crystal's structure and ground state.", "Without spin–orbit coupling, a narrow gap in r²SCAN+rVV10 of a compound of Sb, Te, Hg or Tl can be too wide as well as too narrow."], "caution": "Some of these results are doubtful; see the notes after them.", "structure": {"cell": {"a": 7.119, "b": 9.928, "c": 6.623}, "sites": [["Au", "4c", 0, 0, 0], ["Al", "4b", 0.5, 0, 0.25], ["Te", "8j", 0.2004, 0.3496, 0]], "relaxed_in": "r²SCAN+rVV10", "starting_structure": "a calculated one from the Open Quantum Materials Database"}, "values": {"host_band_gap_eV": 1.4, "stable_charges": [1, 0, -1], "transition_levels": [{"charges": "+1/0", "above_valence_band_eV": 0.96, "below_conduction_band_eV": 0.44}, {"charges": "0/-1", "above_valence_band_eV": 1.35, "below_conduction_band_eV": 0.06}]}, "ground_state": {"method": "r²SCAN+rVV10", "program": "our DFT code", "energy_above_hull_meV_per_atom": 7, "magnetic_order": "none"}, "notes_on_the_results": {"notes": ["VASP then ran HSE06 on three of the defect's structures and on the perfect cell, with the atoms held. Those are the states that were stable in r²SCAN or might become so, and the hybrid hasn't tested any other charge. The valence-band top is the perfect cell's highest level, moved by r²SCAN's step from its k-point to the true top, and the gap of 1.4 eV is HSE06's by our DFT code. These values leave out spin–orbit coupling, which narrows the ground state's gap by 0.08 eV.", "As the Fermi level rises through the gap, the defect's charge goes from +1 to 0, then −1. (+1/0) lies 0.96 eV above the valence-band top and 0.44 eV below the conduction-band bottom. (0/−1) lies 1.35 eV above the valence-band top and 0.06 eV below the conduction-band bottom.", "Counting from the valence-band top, the study from r²SCAN+rVV10's energies, in the same gap, has (+1/0) at 1.01 eV.", "At a charge of +1, it has 2 Au at 1.77 Å. At a charge of 0, with one unpaired electron and 56% of the atoms' spin on three Au and one H, it has 2 Au at 1.77 Å. At a charge of −1, it has 2 Au at 1.76 Å.", "The level (0/−1) lies so near the conduction-band bottom that the charge −1 may not be stable.", "The remaining notes are on the crystal's structure and ground state.", "Learned potentials relaxed some other structures of this formula and put them higher, and DFT didn't calculate them, so one may still be lower."]}, "run_times": {"this_property": ["Our DFT code, r²SCAN single point, 2 runs (8 atoms): 8 s (48 k-points) and 13 s (192 k-points) on 4 vCPUs (AMD EPYC).", "Our DFT code, r²SCAN single point with band energies, 2 runs (8 atoms, 48 k-points): 8 s (bands at 4 k-points) and 14 s (bands at 70 k-points) on 4 vCPUs (AMD EPYC).", "Our DFT code, HSE06 single point (8 atoms, 4×4×4 k-mesh): 38 s on 16 vCPUs (AMD EPYC).", "Our DFT code, r²SCAN single point with band energies (8 atoms, 75 k-points, bands at 4 k-points): 8 s on 4 vCPUs (AMD EPYC).", "Our DFT code, r²SCAN DFPT Γ-point phonons, permittivity and Born charges with their ground state (8 atoms, 5×5×5 k-mesh, 7×7×7 k-mesh for the density and further k-points of its own for the field's response): 79 s on 16 vCPUs (AMD EPYC).", "pydefect, finite-size charge corrections, 16 runs: 2 to 7 s each on 4 vCPUs, summing to 44 s.", "Its runs, timed or not, include those on the perfect crystal, and the semilocal search for the defect's structures."]}}